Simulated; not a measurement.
{"formula": "Zr4TiIn5", "space_group": "P4/mmm", "property": "relaxed structure and formation energy", "method": {"name": "r²SCAN", "program": "dft", "known_error": "On alloys and other crystals with few anions or none in our tests, it missed measured formation enthalpies by 0.05 eV per atom and volumes by 1.5% on average. Its competing phases and elements may have used any of our builds. Put on one zero, their energies agreed within 0.13 meV per atom in nine of ten, but about one magnetic run in fifty ended in another state."}, "notes": ["A learned potential took the relaxation's first steps, and DFT finished it. No distortion of lower symmetry was looked for, except any that an order of spins or orbitals brings, so the crystal may be unstable against one.", "The hull is built from a list of measured and predicted phases of these elements, in the same method. Most of those were relaxed by a learned potential and then loosely by DFT, which in a few left the potential's cell as it was.", "In our tests the cohesive energies of 22 transition metals missed by 0.4 eV per atom on average, and a compound carries its elements' errors in proportion.", "The states at the Fermi level are averaged over about 0.1 eV.", "A label such as Zr1 counts that element's sites, in the structure's order.", "The formation energy is relative to ω-Zr (lower in r²SCAN than its usual form), ω-Ti (lower in r²SCAN than its usual form) and tetragonal In.", "Our list of phases has no other structure of this formula, so none was compared.", "r²SCAN can give a metal moments that are too large, or that the real one lacks, and can choose the wrong order."], "caution": "Some of these results are doubtful; see the notes after them.", "structure": {"cell": {"a": 3.112, "c": 22.133}, "sites": [["Zr", "2g", 0, 0, 0.1967], ["Zr", "2g", 0, 0, 0.3984], ["Ti", "1a", 0, 0, 0], ["In", "1d", 0.5, 0.5, 0.5], ["In", "2h", 0.5, 0.5, 0.0943], ["In", "2h", 0.5, 0.5, 0.2975]], "relaxed_in": "r²SCAN", "before_relaxation": {"source": "a calculated one from the Alexandria database", "space_group": "P4/mmm", "cell": {"a": 3.136, "c": 21.924}, "sites": [["Zr", "2g", 0, 0, 0.1937], ["Zr", "2g", 0, 0, 0.3979], ["Ti", "1a", 0, 0, 0], ["In", "1d", 0.5, 0.5, 0.5], ["In", "2h", 0.5, 0.5, 0.0919], ["In", "2h", 0.5, 0.5, 0.2958]]}}, "values": {"formation_energy_eV_per_atom": -0.393, "energy_above_hull_meV_per_atom": 13, "cohesive_energy_eV_per_atom": 4.34, "band_gap_eV": 0.0, "states_at_fermi_level_per_eV_per_atom": 0.54, "unenhanced_sommerfeld_coefficient_mJ_per_K2_per_mol_of_atoms": 1.27, "density_g_per_cm3": 7.64, "volume_Å3_per_atom": 21.44, "magnetic_order": "antiferromagnetic", "kind_of_order_is_decided_in_this_method": false, "net_moment_μB_per_formula_unit": 0.0, "dimensions_of_bonding": 3, "is_polar": false, "nearest_neighbours_Å": {"Ti–In": 3.03, "In–In": 3.11, "Zr–Zr": 3.11}, "neighbours": {"Zr1": "4 Zr at 3.11 Å and 8 In (4 at 3.13 and 4 at 3.16 Å) [cuboctahedron]", "Zr2": "4 Zr at 3.11 Å and 8 In (4 at 3.14 and 4 at 3.15 Å) [cuboctahedron]", "Ti": "8 In at 3.03 Å and 4 Ti at 3.11 Å [cuboctahedron]", "In1": "4 In at 3.11 Å and 8 Zr at 3.15 Å [cuboctahedron]", "In2": "4 Ti at 3.03 Å, 4 In at 3.11 Å and 4 Zr at 3.16 Å [cuboctahedron]", "In3": "4 In at 3.11 Å and 8 Zr (4 at 3.13 and 4 at 3.14 Å) [cuboctahedron]"}, "lowest_mixture_of_other_formulas": [{"formula": "Zr2TiIn3", "space_group": "Cmmm", "share_of_atoms": 0.6, "formation_energy_eV_per_atom": -0.387, "structure_is_from": "Alexandria"}, {"formula": "ZrIn", "space_group": "P4/mmm", "share_of_atoms": 0.4, "formation_energy_eV_per_atom": -0.434, "structure_is_from": "the Materials Project"}], "energy_above_that_mixture_meV_per_atom": 13}, "notes_on_the_results": {"notes": ["The relaxed crystal is itself among the listed phases, one from Alexandria.", "The magnetic order is undecided, since the lowest states are too close to rank with confidence."]}, "run_times": {"relaxation_and_ground_state": ["The learned potential PET-MAD, first guess at the structure, which DFT may not use (10 atoms): 11 s on 4 vCPUs (Intel Xeon).", "r²SCAN single point, 7 runs: from 8 s (10 atoms, 144 k-points, light settings) to 33 s (20 atoms, 72 k-points, spin-polarised, light settings) on 4 vCPUs (AMD EPYC), summing to 2.4 min.", "r²SCAN single point, 11 runs (spin-polarised): from 9 s (10 atoms, 484 k-points, light settings) to 49 s (40 atoms, 121 k-points, light settings) on 16 vCPUs (AMD EPYC), summing to 3.4 min.", "r²SCAN relaxation, 3 runs (spin-polarised): from 25 s (20 atoms, 121 k-points, 7 steps) to 40 s (20 atoms, 256 k-points, 4 steps) on 16 vCPUs (AMD EPYC), summing to 94 s.", "r²SCAN single point with band energies (20 atoms, 256 k-points, bands at 86 k-points, spin-polarised): 47 s on 16 vCPUs (AMD EPYC).", "Together these used 1.7 vCPU-hours."]}}